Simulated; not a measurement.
{"formula": "CdIrF6", "space_group": "R-3", "property": "magnetocrystalline anisotropy and orbital moments", "method": {"name": "r²SCAN with spin–orbit coupling", "program": "dft", "known_error": "Our tests hardly cover such a crystal, and so don't give its error."}, "notes": ["These values belong to the calculated collinear order, which may well not be the real one, and another order would have others.", "With 4d and 5d ions we have set three insulators against measurements, whose sizes are uncertain by a factor of two or three. For SrRu₂O₆ and NaOsO₃ r²SCAN gave the measured easy axis, but a smaller size, by up to about five times, or fifteen with canting left out. For (NH₄)₂ReF₆, with rubidium standing in for its ammonium, it gave about twice the size that a powder's susceptibility suggests, and the other sign.", "The finest k-mesh has 448 points, with a smearing of 0.05 eV.", "The anisotropy is for 0 K, and includes the dipolar energy.", "The remaining notes are on the crystal's structure and ground state.", "The magnetic orders were compared without spin–orbit coupling, which is strong on Ir, and can change which is lowest.", "r²SCAN can choose the wrong magnetic order, or give one to a crystal that really has none."], "caution": "Some of these results are doubtful; see the notes after them.", "structure": {"cell": {"a": 5.143, "c": 14.626}, "sites": [["Cd", "3a", 0, 0, 0], ["Ir", "3b", 0, 0, 0.5], ["F", "18f", -0.0081, 0.3008, 0.5784]], "relaxed_in": "r²SCAN", "starting_structure": "a calculated one, made by putting other elements into a structure from the Materials Project or the Crystallography Open Database and relaxing it with the learned potential PET-OMat"}, "values": {"anisotropy_constant_MJ_per_m3": -20.5, "anisotropy_energy_meV_per_magnetic_atom": -14, "easy_plane_at_right_angles_to": "c", "direction_is_clear_of_the_known_error": null, "spin_magnetisation_T": 0.1}, "ground_state": {"method": "r²SCAN", "program": "dft", "energy_above_hull_meV_per_atom": 0, "magnetic_order": "ferromagnetic", "kind_of_order_is_decided_in_this_method": false}, "notes_on_the_results": {"notes": ["These values may be far off, even in sign, since it is an insulator whose Ir has 3 of one spin's d orbitals, and 2 of the other's, over 80% full.", "The anisotropy is from self-consistent runs with spin–orbit coupling, since second variation fails for it. In r²SCAN, without the coupling, the spin moments within atomic spheres are Ir 0.52, F 0.04 μB. Without spin–orbit coupling, and on a rough k-mesh, the gap is about 0.5 eV. With the coupling, the narrowest in the self-consistent runs is 0.36 eV.", "The spins come out lying in the plane at right angles to c. Along c they cost 14.26 meV per magnetic atom more, so K = −20.46 MJ/m³.", "No orbital moments are given, since they come from second variation, which fails for this crystal.", "The anisotropy field 2|K|/M would be 492.8 T, but no field, magnetic hardness or energy product is given as a value where μ₀M is under 0.2 T.", "The remaining notes are on the crystal's structure and ground state.", "The magnetic order is undecided, since the lowest states are too close to rank with confidence.", "The gap depends on the order: in r²SCAN and on the same k-points, another state, with opposed spins and no net moment, has a gap that is 0.09 eV wider.", "Without a U, the gap in r²SCAN of a compound with moments on an open d shell can be several times too narrow.", "Spin–orbit coupling takes the ground state's largest spin moment from 0.52 to 0.31 μB."]}, "run_times": {"this_property": ["r²SCAN single point with force-theorem magnetic anisotropy, stopped by an error (8 atoms, 196 k-points, spin-polarised): 10 s on 16 vCPUs (AMD EPYC).", "r²SCAN single point (8 atoms, 196 k-points, spin-polarised): 30 s on 4 vCPUs (Intel Xeon).", "pymatgen, Ewald sums of magnetic dipoles: 1 s on 4 vCPUs (AMD EPYC).", "r²SCAN+SOC single point, 4 runs (8 atoms): from 26 s to 2.5 min (both of those: 448 k-points) on 16 vCPUs, summing to 5.2 min.", "Together these used 88 vCPU-minutes."]}}